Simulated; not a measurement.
{"formula": "Sc2ZrZn", "space_group": "Imm2", "property": "plasma frequency and Fermi velocity", "method": {"name": "r²SCAN", "program": "The DFT code and BoltzTraP2 26.3.1", "known_error": "In our tests on 28 metals, its plasma frequencies missed the measured ones by 13% in the median and were mostly too high, most of all in the magnets Fe and FeSn, at 1.7 and 2.6 times the measured."}, "notes": ["BoltzTraP2 interpolated the bands from 408 irreducible k-points. The sums over the Fermi surface are at 300 K, without spin–orbit coupling. The plasma frequency is Drude's, unscreened. All electrons are taken to have one mean free path λ, which isn't calculated. Correlations that make electrons heavier are left out."], "structure": {"cell": {"a": 3.401, "b": 4.803, "c": 10.412}, "sites": [["Sc", "2a", 0, 0, 0], ["Sc", "2b", 0, 0.5, 0.2129], ["Zr", "2a", 0, 0, 0.43], ["Zn", "2b", 0, 0.5, 0.7118]], "relaxed_in": "r²SCAN", "starting_structure": "a calculated one from the Alexandria database"}, "values": {"plasma_frequency_eV": 3.29, "rms_fermi_velocity_1e5_m_per_s": 3.01, "resistivity_times_mean_free_path_1e-16_ohm_m2": 14.4, "lowest_plasma_frequency_eV": 2.65, "highest_plasma_frequency_eV": 4.12, "resistivity_times_mean_free_path_along_best_axis_1e-16_ohm_m2": 10.1, "resistivity_times_mean_free_path_along_worst_axis_1e-16_ohm_m2": 19.3}, "ground_state": {"method": "r²SCAN", "program": "dft", "energy_above_hull_meV_per_atom": 76, "magnetic_order": "none"}, "notes_on_the_results": {"notes": ["The plasma frequency is 4.12 eV along a, 2.91 along b and 2.65 along c, with a root mean square of 3.29. On their own k-mesh, these sums have 0.97 states per eV and atom at the Fermi level.", "The resistivity times λ is 10.1 × 10⁻¹⁶ Ω m² along a, 17.2 along b and 19.3 along c, with a harmonic mean of 14.4."]}, "run_times": {"this_property": ["r²SCAN single point with band energies, 3 runs (4 atoms, 540 k-points): from 13 s (bands at 159 k-points) to 25 s (bands at 320 k-points) on 4 vCPUs (Intel Xeon), summing to 57 s.", "BoltzTraP2, band interpolation and Boltzmann transport, 2 runs (4 atoms, 4 bands): 3 s (159 irreducible k-points) and 4 s (408 irreducible k-points) on 4 vCPUs (Intel Xeon).", "Together these used 4.3 vCPU-minutes."]}}